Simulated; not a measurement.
{"formula": "RbKHg2Br6", "space_group": "R3", "property": "band gap", "method": {"name": "HSE06, without phonons or spin–orbit coupling, but for the values that name the coupling", "program": "dft", "known_error": "In our tests on 27 semiconductors to which it gave under 1 eV, HSE06 missed the measured gap by 0.2 eV on average."}, "notes": ["The change that spin–orbit coupling makes to the gap is from HSE06 made self-consistent with it.", "In our tests on 16 gaps under 4 eV, HSE06 with the coupling was 0.2 eV narrower than measured on average, and it can be 1 eV narrower in an ionic crystal."], "caution": "The crystal's structure or ground state is in some doubt; see the notes after the results.", "values": {"band_gap_eV": 0.76, "gap_type": "direct", "valence_top_at": "Γ", "conduction_bottom_at": "Γ", "least_direct_gap_eV": 0.76, "band_gap_with_spin_orbit_eV": 0.7, "least_direct_gap_with_spin_orbit_eV": 0.7}, "structure": {"cell": {"a": 7.833, "c": 18.321}, "sites": [["Rb", "3a", 0, 0, 0], ["K", "3a", 0, 0, 0.4871], ["Hg", "3a", 0, 0, 0.2486], ["Hg", "3a", 0, 0, 0.7503], ["Br", "9b", 0.0038, 0.5835, 0.504], ["Br", "9b", 0.0056, 0.4333, 0.0047]], "relaxed_in": "r²SCAN+rVV10", "starting_structure": "a calculated one from the Alexandria database"}, "ground_state": {"method": "r²SCAN+rVV10", "program": "dft", "energy_above_hull_meV_per_atom": 47, "band_gap_eV": 0.36, "band_gap_with_spin_orbit_eV": 0.33, "magnetic_order": "none"}, "notes_on_the_results": {"notes": ["The coupling changes the ground state's gap by at most a third, and on average narrows its direct gaps by under a third of the least one, so the bands are taken not to be inverted by it.", "The remaining notes are on the crystal's structure and ground state.", "The crystal's relaxation moved far from the starting structure."]}, "run_times": {"this_property": ["HSE06 single point with band energies, 3 runs (10 atoms): from 24 s (4×4×4 k-mesh, bands at 1 k-point) to 64 s (50 k-points, bands at 2 k-points) on 16 vCPUs, summing to 1.9 min.", "HSE06+SOC single point with band energies (10 atoms, 50 k-points, bands at 1 k-point): 1.9 min on 32 vCPUs (Intel Xeon).", "Together these used 93 vCPU-minutes."]}}